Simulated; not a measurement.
{"material": "amorphous Ni₆₈Y₁₇Ta₈La₇", "family": "amorphous metals", "design": {"base": "Ni", "second": "La", "second_percent": 7, "third": "Ta", "third_percent": 8, "fourth": "Y", "fourth_percent": 17}, "nominal_atomic_percent": {"La": 7.0, "Ni": 68.0, "Ta": 8.0, "Y": 17.0}, "method": "One cell of this glass, which learned potentials quenched from the melt and DFT then relaxed. One cell's values scatter about the glass's. So fast a quench leaves more disorder than a real glass has, and the composition may really crystallise or unmix. VASP then calculated the cells in r²SCAN at one k-point, without spin. A cell counts as relaxed if no force is over 0.15 eV/Å. For the moduli, our DFT code relaxed the atoms of this cell further, to a tolerance of 0.01 eV/Å, in r²SCAN at one k-point, at VASP's volume and with spin treated as in VASP. No atom moved by more than 0.04 Å. Our DFT code then relaxed the atoms again under each of six strains, at ±1%. A cell gives no moduli if an atom then moves by over 0.15 Å. One k-point is coarse for a metal, so a finer mesh could move the moduli either way. The moduli are Voigt's averages, an upper bound. Neighbours are counted within the mean of their solid-angle shells, and their means are over the atoms. The mean bond length averages each kind of bond's median. The formation energy is from the elements' crystals and molecules, whose runs had their own cutoff and k-meshes, with no correction.", "check_against_measurements": {"summary": "Against measurements on amorphous metals, this method's mean error, and its root-mean-square error in a change, were: density 3% high and 9% (31 cases); Young's modulus 9% low and 17% (58 cases, and 2 with no value). Over amorphous materials of all sorts, they were 1% high and 2% for 50 bond lengths, and 1% high and 13% for 53 coordination numbers. No formation energy or thermal conductivity was compared. Magnetisations were compared almost only for alloys rich in Fe, Co and Ni. The spins start parallel, so a dilute alloy can keep a moment here and really be no ferromagnet, as Co₄₅Y₅₅ did, with 0.12 T. Moduli for which DFT relaxed the atoms under strain, as here, weren't compared with measurements. In those that were, a learned potential proposed how the atoms shift, which relaxes them less fully, and so gives stiffer values. So this record's method is probably further below measured moduli, on average, than that comparison shows.", "properties": {"density": {"bar": "missed, with an error in a change of 9%, against a bar of 5.5% and 80% for predicting no change", "least_change_taken_as_resolved": "10%"}, "Young's modulus": {"bar": "unchecked", "least_change_taken_as_resolved": "22%"}}}, "atoms_in_the_cell": {"La": 7, "Ni": 68, "Ta": 8, "Y": 17}, "density_g_per_cm3": 8.367, "youngs_modulus_gpa": 74.576, "mean_coordination": 11.5, "mean_bond_length_angstrom": 2.771, "formation_energy_ev_per_atom": -0.204, "bulk_modulus_gpa": 111.405, "shear_modulus_gpa": 26.856, "failures": [], "structure_from_the_learned_potential": {"cubic_cell_side_angstrom": 11.648, "positions_angstrom": {"La": [[4.814, 3.877, 0.508], [4.74, 2.132, 3.956], [0.186, 6.083, 1.04], [1.377, 3.079, 6.566], [5.729, 8.011, 4.619], [0.756, 8.441, 3.569], [11.428, 6.352, 6.504]], "Ni": [[2.941, 9.999, 8.023], [8.097, 5.799, 10.729], [1.877, 1.96, 0.535], [0.726, 9.787, 8.587], [11.314, 9.18, 0.378], [11.501, 0.905, 11.4], [4.218, 2.553, 6.623], [9.016, 5.467, 5.494], [9.121, 8.767, 1.369], [8.074, 5.316, 3.275], [5.108, 10.54, 11.582], [1.834, 8.245, 6.931], [8.565, 9.527, 9.079], [8.998, 1.249, 2.728], [10.003, 1.403, 9.33], [3.128, 6.439, 0.074], [5.705, 6.653, 7.788], [6.7, 8.901, 7.48], [10.534, 8.348, 8.503], [11.373, 9.179, 6.247], [8.519, 3.396, 7.076], [2.953, 0.772, 7.652], [10.673, 5.776, 9.562], [1.321, 4.8, 8.866], [8.155, 10.545, 2.929], [4.354, 8.405, 0.925], [5.348, 4.072, 8.157], [0.633, 0.729, 8.923], [7.669, 4.182, 0.98], [11.57, 3.201, 0.858], [10.614, 10.27, 2.596], [5.927, 10.92, 3.792], [4.272, 11.376, 9.356], [10.431, 10.828, 7.754], [1.021, 10.85, 1.479], [5.702, 1.035, 10.631], [1.984, 8.471, 0.81], [1.037, 11.008, 4.0], [10.759, 1.531, 7.014], [0.54, 1.552, 4.666], [2.26, 1.077, 2.737], [3.076, 7.513, 4.828], [5.55, 1.531, 8.357], [6.369, 10.471, 9.367], [10.63, 5.616, 3.599], [1.439, 5.872, 4.095], [9.675, 3.786, 2.159], [7.092, 7.861, 9.874], [9.466, 11.245, 0.834], [6.605, 2.231, 6.367], [5.928, 5.689, 9.907], [9.794, 4.424, 11.362], [9.022, 9.077, 6.725], [10.563, 3.926, 7.958], [5.671, 4.979, 2.835], [2.802, 0.684, 5.123], [9.233, 6.218, 1.377], [2.84, 9.836, 5.435], [7.435, 0.891, 4.582], [7.346, 3.021, 3.105], [3.938, 0.936, 0.731], [3.601, 5.271, 9.715], [8.06, 0.428, 10.525], [6.27, 9.495, 1.905], [3.741, 5.027, 4.305], [1.922, 4.302, 11.289], [4.267, 8.382, 6.872], [7.464, 10.12, 5.355]], "Ta": [[1.084, 11.296, 6.612], [11.602, 3.153, 10.039], [10.452, 10.673, 10.212], [9.57, 7.721, 10.765], [9.354, 2.077, 0.298], [11.405, 1.105, 2.317], [7.525, 9.832, 11.451], [3.513, 6.62, 2.476]], "Y": [[8.36, 6.451, 7.925], [9.038, 7.942, 4.014], [9.767, 3.047, 4.76], [1.718, 3.656, 2.849], [7.585, 3.273, 9.58], [9.968, 11.26, 4.962], [4.515, 8.335, 9.73], [6.647, 0.764, 1.489], [3.366, 5.74, 7.029], [3.569, 10.342, 2.632], [3.222, 2.487, 9.594], [8.055, 0.338, 7.647], [6.404, 4.705, 5.579], [5.051, 11.113, 6.482], [6.631, 6.912, 1.055], [1.219, 7.422, 9.78], [2.162, 10.863, 10.783]]}}, "structure_relaxed_by_dft": {"cubic_cell_side_angstrom": 11.628, "positions_angstrom": {"La": [[4.842, 3.872, 0.512], [4.75, 2.11, 3.959], [0.195, 6.098, 1.085], [1.365, 3.086, 6.501], [5.767, 7.999, 4.604], [0.749, 8.497, 3.664], [11.468, 6.374, 6.494]], "Ni": [[2.948, 9.966, 8.011], [7.996, 5.775, 10.737], [1.892, 2.004, 0.514], [0.74, 9.757, 8.598], [11.307, 9.067, 0.435], [11.519, 0.921, 11.375], [4.197, 2.566, 6.591], [9.033, 5.438, 5.49], [9.105, 8.762, 1.41], [8.065, 5.281, 3.293], [5.109, 10.501, 11.554], [1.845, 8.228, 6.907], [8.547, 9.533, 9.054], [8.994, 1.212, 2.701], [10.003, 1.294, 9.346], [3.107, 6.355, 0.113], [5.712, 6.634, 7.683], [6.677, 8.911, 7.454], [10.509, 8.333, 8.559], [11.337, 9.147, 6.325], [8.524, 3.391, 7.062], [2.947, 0.768, 7.622], [10.612, 5.786, 9.52], [1.316, 4.803, 8.812], [8.143, 10.512, 2.972], [4.341, 8.385, 0.91], [5.312, 4.064, 8.129], [0.679, 0.714, 8.912], [7.662, 4.196, 1.005], [11.552, 3.224, 0.809], [10.602, 10.305, 2.584], [5.937, 10.897, 3.778], [4.252, 11.363, 9.344], [10.43, 10.826, 7.802], [0.984, 10.809, 1.436], [5.726, 1.037, 10.594], [2.006, 8.413, 0.89], [1.053, 11.026, 3.948], [10.759, 1.551, 7.046], [0.508, 1.555, 4.644], [2.299, 1.073, 2.662], [3.075, 7.514, 4.823], [5.506, 1.575, 8.347], [6.331, 10.445, 9.354], [10.622, 5.599, 3.603], [1.42, 5.911, 4.039], [9.68, 3.753, 2.158], [7.096, 7.844, 9.867], [9.382, 11.23, 0.84], [6.606, 2.222, 6.369], [5.873, 5.712, 9.826], [9.761, 4.448, 11.337], [9.001, 9.109, 6.731], [10.549, 4.044, 7.838], [5.648, 4.961, 2.862], [2.792, 0.703, 5.095], [9.226, 6.213, 1.422], [2.844, 9.828, 5.405], [7.439, 0.895, 4.552], [7.318, 2.999, 3.044], [3.942, 0.938, 0.67], [3.571, 5.239, 9.684], [8.028, 0.421, 10.515], [6.261, 9.508, 1.886], [3.714, 4.956, 4.305], [1.864, 4.285, 11.171], [4.275, 8.357, 6.846], [7.452, 10.147, 5.374]], "Ta": [[1.094, 11.263, 6.59], [11.501, 3.143, 9.927], [10.476, 10.581, 10.279], [9.529, 7.663, 10.808], [9.343, 2.062, 0.24], [11.397, 1.154, 2.29], [7.546, 9.785, 11.413], [3.482, 6.611, 2.517]], "Y": [[8.357, 6.513, 7.897], [9.048, 7.908, 4.042], [9.692, 2.997, 4.755], [1.672, 3.659, 2.873], [7.581, 3.308, 9.525], [9.958, 11.224, 4.981], [4.516, 8.271, 9.696], [6.629, 0.753, 1.467], [3.371, 5.727, 7.006], [3.573, 10.319, 2.615], [3.187, 2.466, 9.591], [8.023, 0.362, 7.652], [6.419, 4.676, 5.583], [5.041, 11.087, 6.478], [6.615, 6.911, 1.097], [1.194, 7.382, 9.793], [2.179, 10.817, 10.796]]}}, "run_times": ["tight r²SCAN relaxation in our DFT code, 6 runs (100 atoms): 36 to 105 s each on 16 vCPUs (AMD EPYC).", "r²SCAN relaxations in our DFT code at a strain of each sign, 23 runs (100 atoms): 86 to 304 s each on 16 vCPUs (AMD EPYC, Intel Xeon)."]}